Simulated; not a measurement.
{"formula": "FeCoSn2", "space_group": "P2/m", "property": "relaxed structure and formation energy", "method": {"name": "r²SCAN", "program": "dft", "known_error": "On magnetic metals in our tests, it missed measured formation enthalpies by 0.08 eV per atom and volumes by 2% on average. Its competing phases and elements may have used one too. Put on one zero, their energies agreed within 0.13 meV per atom in nine of ten, but about one magnetic run in fifty ended in another state."}, "notes": ["A learned potential took the relaxation's first steps, and DFT finished it. No distortion of lower symmetry was looked for, except any that an order of spins or orbitals brings, so the crystal may be unstable against one.", "The values with spin–orbit coupling rest on a further run, with no atom moved and the spins started along c. All the others leave it out.", "The hull is built from a list of measured and predicted phases of these elements, in the same method. Most of those were relaxed by a learned potential and then loosely by DFT, which in a few left the potential's cell as it was.", "In our tests the cohesive energies of 22 transition metals missed by 0.4 eV per atom on average, and a compound carries its elements' errors in proportion.", "The states at the Fermi level are averaged over about 0.1 eV.", "A label such as Fe1 counts that element's sites, in the structure's order.", "Our list of phases has no other structure of this formula, so none was compared.", "The relaxed crystal is itself among the listed phases, one from the Materials Project.", "r²SCAN puts the magnetic metals Cr, Fe and Co too low in energy beside many of their compounds, so one that has been made can seem unstable, most of all where that element is among its competing phases. In our tests, the formation energies of CoSb, Co₂P, Zr₂Co, HfCo₂, FeGe, FeSi and Cr₃Si lay about 0.1 to 0.2 eV per atom above measured ones, but those of Pt's alloys with Cr or Fe (CrPt₃, FePt, FePt₃ and Fe₃Pt) lay about as far below. r²SCAN puts grey tin, the reference for Sn, about 0.1 eV per atom too far below white tin, the metal (against the real difference in Mehl et al., arXiv:2010.07168). So a metal's formation energy can be about 0.1 eV too high for each Sn atom, as our fit to measured intermetallics also finds, with a wide scatter. That changes its energy above the hull only where elemental Sn is a competing phase.", "r²SCAN can give a metal moments that are too large, or that the real one lacks, and can choose the wrong order."], "caution": "Some of these results are doubtful; see the notes after them.", "structure": {"cell": {"a": 5.176, "b": 4.36, "c": 9.415, "beta": 92.11}, "sites": [["Fe", "1a", 0, 0, 0], ["Fe", "1c", 0, 0, 0.5], ["Fe", "1d", 0.5, 0, 0], ["Co", "1g", 0.5, 0, 0.5], ["Co", "2m", 0.225, 0, 0.7443], ["Sn", "2m", 0.2703, 0, 0.2501], ["Sn", "2n", 0.2444, 0.5, 0.9079], ["Sn", "2n", 0.2599, 0.5, 0.586]], "relaxed_in": "r²SCAN", "before_relaxation": {"source": "a calculated one from the Materials Project", "space_group": "P2/m", "cell": {"a": 5.168, "b": 4.334, "c": 9.391, "beta": 90.44}, "sites": [["Fe", "1a", 0, 0, 0], ["Fe", "1c", 0, 0, 0.5], ["Fe", "1d", 0.5, 0, 0], ["Co", "1g", 0.5, 0, 0.5], ["Co", "2m", 0.2463, 0, 0.7496], ["Sn", "2m", 0.2534, 0, 0.2505], ["Sn", "2n", 0.2491, 0.5, 0.9122], ["Sn", "2n", 0.2511, 0.5, 0.5868]]}}, "values": {"formation_energy_eV_per_atom": 0.069, "energy_above_hull_meV_per_atom": 178, "cohesive_energy_eV_per_atom": 3.91, "band_gap_eV": 0.0, "states_at_fermi_level_per_eV_per_atom": 0.38, "unenhanced_sommerfeld_coefficient_mJ_per_K2_per_mol_of_atoms": 0.88, "density_g_per_cm3": 8.26, "volume_Å3_per_atom": 17.69, "magnetic_order": "antiferromagnetic", "kind_of_order_is_decided_in_this_method": true, "net_moment_μB_per_formula_unit": 0.0, "formation_energy_with_spin_orbit_eV_per_atom": 0.07, "band_gap_with_spin_orbit_eV": 0.0, "states_at_fermi_level_with_spin_orbit_per_eV_per_atom": 0.38, "dimensions_of_bonding": 3, "is_polar": false, "nearest_neighbours_Å": {"Fe–Co": 2.54, "Co–Sn": 2.57, "Fe–Fe": 2.59}, "neighbours": {"Fe1 and Fe3": "2 Fe at 2.59 Å, 6 Sn at 2.68 to 2.69 Å and 2 Co at 2.71 to 2.75 Å", "Fe2": "4 Co (2 at 2.54 and 2 at 2.59 Å) and 6 Sn (4 at 2.67 and 2 at 2.78 Å)", "Co1": "2 Fe at 2.59 Å, 6 Sn (2 at 2.60 and 4 at 2.65 Å) and 2 Co at 2.75 Å", "Co2": "3 Fe (1 at 2.54, 1 at 2.71 and 1 at 2.75 Å), 6 Sn at 2.57 to 2.67 Å and 1 Co at 2.75 Å", "Sn1": "3 Co (1 at 2.57, 1 at 2.60 and 1 at 2.61 Å) and 3 Fe (1 at 2.68, 1 at 2.69 and 1 at 2.78 Å)", "Sn2": "2 Co at 2.67 Å, 4 Fe at 2.68 Å and 3 Sn (1 at 3.03, 1 at 3.11 and 1 at 3.12 Å)", "Sn3": "4 Co at 2.65 Å, 2 Fe at 2.67 Å and 3 Sn (1 at 3.02, 1 at 3.03 and 1 at 3.09 Å)"}, "lowest_mixture_of_other_formulas": [{"formula": "FeCo", "space_group": "Pm-3m", "share_of_atoms": 0.5, "formation_energy_eV_per_atom": -0.219, "structure_is_from": "the Materials Project"}, {"formula": "Sn", "share_of_atoms": 0.5}], "energy_above_that_mixture_meV_per_atom": 178}, "notes_on_the_results": {"notes": ["The formation energy is relative to ferromagnetic bcc Fe, ferromagnetic fcc Co (lower in r²SCAN than its usual form) and grey Sn.", "Against the structure on which the magnetic orders were first compared, the lowest one's relaxation strains the crystal by up to 1.7% and shifts atoms by up to 0.09 Å."]}, "run_times": {"relaxation_and_ground_state": ["r²SCAN single point, 2 runs (12 atoms): 21 s (216 k-points, light settings) and 22 s (48 k-points, spin-polarised) on 4 vCPUs (AMD EPYC).", "r²SCAN single point, 13 runs (spin-polarised): from 13 s (12 atoms, 216 k-points, light settings) to 52 s (24 atoms, 224 k-points) on 16 vCPUs (AMD EPYC), summing to 4.8 min.", "r²SCAN relaxation, 5 runs (spin-polarised): from 30 s (12 atoms, 180 k-points, 6 steps) to 47 s (24 atoms, 90 k-points, 7 steps) on 16 vCPUs (AMD EPYC), summing to 3.3 min.", "r²SCAN single point, 20 runs (spin-polarised, light settings): from 35 s (12 atoms, 216 k-points) to 7.5 min (24 atoms, 108 k-points) on 16 vCPUs (AMD EPYC), summing to 78 min.", "r²SCAN single point with band energies (24 atoms, 224 k-points, bands at 189 k-points, spin-polarised): 2.0 min on 16 vCPUs (AMD EPYC).", "r²SCAN single point with density of states (24 atoms, 54 k-points, 432-point k-mesh for the density of states, spin-polarised): 50 s on 16 vCPUs (AMD EPYC).", "r²SCAN+SOC single point with density of states (24 atoms, 54 k-points, 432-point k-mesh for the density of states): 31 min on 16 vCPUs (AMD EPYC).", "Together these used 32 vCPU-hours."]}}